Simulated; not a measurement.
{"formula": "LaCuSe2", "space_group": "P3m1", "property": "effective masses", "method": {"name": "r²SCAN+rVV10 without spin–orbit coupling or phonons, as the bare bands' conductivity masses, averaged over each edge's carriers at 300 K", "program": "The DFT code and BoltzTraP2 26.3.1", "known_error": "In our tests against HSE06 with spin–orbit coupling, r²SCAN's mean masses were 8% off for the electrons of 12 semiconductors and 13% off for the holes of nine, which were mostly too light."}, "notes": ["A carrier's mass is the harmonic mean over directions.", "The distance to the next band is the least at one k-point, among the states within 0.1 eV of the edge.", "Spin–orbit coupling splits a degenerate valence top, and can make the holes' density-of-states mass lighter.", "The remaining notes are on the crystal's structure and ground state.", "r²SCAN+rVV10 puts Cu's and Ag's filled d levels too high, so such a compound's gap is typically 0.6 to 1.1 eV too narrow, and can close."], "structure": {"cell": {"a": 4.229, "c": 6.501}, "sites": [["La", "1a", 0, 0, 0], ["Cu", "1b", "1/3", "2/3", 0.3803], ["Se", "1b", "1/3", "2/3", 0.7518], ["Se", "1c", "2/3", "1/3", 0.2847]], "relaxed_in": "r²SCAN+rVV10", "starting_structure": "a calculated one from the Alexandria database"}, "values": {"electron_mass_mₑ": 1.1, "electron_masses_by_direction_mₑ": {"in the ab plane": 0.77, "along c": 4.6}, "electron_density_of_states_mass_mₑ": 3.0, "effective_density_of_conduction_states_at_300_K_per_cm3": 1.3e+20, "conduction_bottom_at": "L", "distance_to_the_next_conduction_band_eV": 1.1, "hole_mass_mₑ": 0.69, "hole_masses_by_direction_mₑ": {"in the ab plane": 0.56, "along c": 1.2}, "hole_density_of_states_mass_mₑ": 1.3, "effective_density_of_valence_states_at_300_K_per_cm3": 3.6e+19, "valence_top_at": "Γ", "distance_to_the_next_valence_band_eV": 0.0}, "ground_state": {"method": "r²SCAN+rVV10", "program": "dft", "energy_above_hull_meV_per_atom": 113, "magnetic_order": "none"}, "notes_on_the_results": {"notes": ["Two bands meet at the valence top, to within 5 meV.", "The remaining notes are on the crystal's structure and ground state.", "The crystal lies 113 meV per atom above another structure of this formula, a measured one (COD 1532579) in space group P2_1/c."]}, "run_times": {"this_property": ["r²SCAN+rVV10 single point with band energies, 5 runs (4 atoms, 144 k-points): from 17 s (bands at 80 k-points) to 32 s (bands at 320 k-points) on 4 vCPUs (Intel Xeon), summing to 2.0 min.", "BoltzTraP2, band interpolation and Boltzmann transport (4 atoms, 4 bands, 575 irreducible k-points): 15 s on 4 vCPUs (AMD EPYC).", "Together these used 9.1 vCPU-minutes."]}}